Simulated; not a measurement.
{"formula": "Cd5Te4S", "space_group": "R3m", "property": "Seebeck coefficient against doping and temperature", "of": {"carriers": "electrons"}, "method": {"name": "Boltzmann equation at a constant relaxation time, on HSE06's bands with spin–orbit coupling, as our own script fitted them to its levels and r²SCAN's", "program": "The DFT code and BoltzTraP2 26.3.1", "known_error": "In our tests on 16 doped crystals with gaps under 1 eV in r²SCAN, it missed 66 measured coefficients by 20 μV/K in the median, and nine in ten by under 70."}, "notes": ["BoltzTraP2 interpolated the bands from 46 k-points that symmetry leaves distinct, and misses further points near the edges by about 2 meV.", "Each mass is that of one parabolic band with as many electrons and the same conductivity or Seebeck coefficient.", "The values without an axis are for grains of all orientations side by side.", "While one sign of carrier conducts, the coefficient depends on how the relaxation time changes with energy, and not on its length. The second set of values has scattering in proportion to the density of states, which in doped crystals missed measurements by more, nearly always falling short, and sometimes had the wrong sign.", "The highest power factor is sought among the dopings of 10¹⁷ to 10²¹ per cm³ that give the coefficient the carriers' own sign, and leave the Fermi level within 0.5 eV of the gap.", "Doping only moves the Fermi level in the static crystal's bands, which is crude at 10²¹ per cm³. Phonon drag and polarons are left out, and whether the crystal can be so doped or so heated isn't calculated.", "The remaining notes are on the crystal's structure and ground state.", "Without spin–orbit coupling, a narrow gap in r²SCAN+rVV10 of a compound of Sb, Te, Hg or Tl can be too wide as well as too narrow.", "With spin–orbit coupling a gap in r²SCAN+rVV10 is usually too narrow, so it needn't be nearer the real one than the gap without."], "caution": "Some of these results are doubtful; see the notes after them.", "values": {"net_doping_per_cm3": [1e+18, 1e+19, 1e+20, 1e+21], "seebeck_coefficient_microvolt_per_K": {"300 K": [-233, -84, -22, null], "600 K": [-327, -151, -45, null], "900 K": [-382, -200, -67, null]}, "seebeck_coefficient_with_scattering_by_density_of_states_microvolt_per_K": {"300 K": [-180, -43, 1, null], "600 K": [-263, -91, -4, null], "900 K": [-315, -132, -15, null]}, "seebeck_coefficient_by_axis_microvolt_per_K": {"a": {"300 K": [-234, -85, -30, null], "600 K": [-330, -155, -57, null], "900 K": [-389, -209, -82, null]}, "c": {"300 K": [-232, -82, 5, null], "600 K": [-321, -142, -3, null], "900 K": [-369, -181, -16, null]}}, "conductivity_over_relaxation_time_1e18_per_ohm_m_s": {"300 K": [0.2, 1.7, 9.6, null], "600 K": [0.17, 1.6, 9.3, null], "900 K": [0.15, 1.4, 8.9, null]}, "conductivity_over_relaxation_time_by_axis_1e18_per_ohm_m_s": {"a": {"300 K": [0.19, 1.7, 11, null], "600 K": [0.17, 1.5, 11, null], "900 K": [0.15, 1.4, 10, null]}, "c": {"300 K": [0.21, 1.8, 6.9, null], "600 K": [0.18, 1.6, 6.4, null], "900 K": [0.15, 1.4, 5.8, null]}}, "undoped_seebeck_coefficient_microvolt_per_K": {"600 K": -364, "900 K": -276}, "undoped_seebeck_coefficient_with_scattering_by_density_of_states_microvolt_per_K": {"600 K": -668, "900 K": -461}, "undoped_seebeck_coefficient_by_axis_microvolt_per_K": {"a": {"600 K": -206, "900 K": -178}, "c": {"600 K": -808, "900 K": -551}}, "undoped_conductivity_over_relaxation_time_1e18_per_ohm_m_s": {"600 K": 0.00065, "900 K": 0.017}, "undoped_conductivity_over_relaxation_time_by_axis_1e18_per_ohm_m_s": {"a": {"600 K": 0.00072, "900 K": 0.019}, "c": {"600 K": 0.00051, "900 K": 0.013}}, "undoped_carriers_of_each_sign_per_cm3": {"600 K": 2700000000000000.0, "900 K": 8.6e+16}, "fermi_level_above_the_conduction_band_bottom_eV": {"300 K": [0.0, 0.11, 0.4, null], "600 K": [-0.06, 0.09, 0.39, null], "900 K": [-0.15, 0.05, 0.38, null]}, "conductivity_mass_in_electron_masses": {"300 K": [0.14, 0.16, 0.29, null], "600 K": [0.16, 0.18, 0.3, null], "900 K": [0.19, 0.2, 0.32, null]}, "seebeck_mass_in_electron_masses": {"300 K": [0.13, 0.14, 0.16, null], "600 K": [0.14, 0.14, 0.16, null], "900 K": [0.14, 0.15, 0.16, null]}, "highest_power_factor_over_relaxation_time_1e10_W_per_m_K2_s": {"300 K": 1.3, "600 K": 3.6, "900 K": 6.0}, "doping_at_that_power_factor_per_cm3": {"300 K": 4e+18, "600 K": 1e+19, "900 K": 2e+19}, "seebeck_coefficient_at_that_power_factor_microvolt_per_K": {"300 K": -132, "600 K": -141, "900 K": -149}, "gap_of_these_bands_eV": 0.84}, "structure": {"cell": {"a": 4.513, "c": 55.361}, "sites": [["Cd", "3a", 0, 0, 0], ["Cd", "3a", 0, 0, 0.1949], ["Cd", "3a", 0, 0, 0.3898], ["Cd", "3a", 0, 0, 0.5974], ["Cd", "3a", 0, 0, 0.7923], ["Te", "3a", 0, 0, 0.1441], ["Te", "3a", 0, 0, 0.5466], ["Te", "3a", 0, 0, 0.7416], ["Te", "3a", 0, 0, 0.949], ["S", "3a", 0, 0, 0.3441]], "relaxed_in": "r²SCAN+rVV10", "starting_structure": "a calculated one from the Materials Project"}, "ground_state": {"method": "r²SCAN+rVV10", "program": "dft", "energy_above_hull_meV_per_atom": 31, "magnetic_order": "none"}, "notes_on_the_results": {"notes": ["The bands are r²SCAN's, corrected by a fit to HSE06's own levels at 34 k-points. Near the edges the fit misses a point that is left out of it by about 1 meV, on average.", "The bands have a gap of 0.84 eV, against a gap of 0.49 eV in r²SCAN with spin–orbit coupling.", "Within 0.3 eV of their bottom, the conduction bands have minima at Γ (one valley).", "The undoped values hang on the gap, and the coefficient above all on the assumption that electrons and holes have the same relaxation time. At 600 and 900 K they hold only for a perfect crystal, since a real one's defects can outnumber so few carriers. At 300 K the gap is too wide for the sums to give them.", "A null Seebeck coefficient at one doping is where the Fermi level would lie over 0.5 eV beyond the gap, which wasn't calculated."]}, "run_times": {"this_property": ["r²SCAN single point, 2 runs (10 atoms): 10 s (25 k-points) and 14 s (128 k-points) on 4 vCPUs (AMD EPYC).", "r²SCAN single point with band energies (10 atoms, 100 k-points, bands at 58 k-points): 12 s on 16 vCPUs (AMD EPYC).", "r²SCAN single point with band energies (10 atoms, 100 k-points, bands at 3 k-points): 16 s on 4 vCPUs (AMD EPYC).", "r²SCAN+SOC single point with band energies, 5 runs (10 atoms, 100 k-points): from 15 s (bands at 3 k-points) to 31 s (bands at 33 k-points) on 16 vCPUs (AMD EPYC), summing to 1.9 min.", "Gaussian-process model of a hybrid's correction to the bands, 3 runs: 1 to 2 s each on 4 vCPUs (AMD EPYC), summing to 4 s.", "HSE06+SOC single point with band energies, 3 runs (10 atoms, 16 k-points, light settings): from 2.3 min (bands at 9 k-points) to 3.4 min (bands at 12 k-points) on 32 vCPUs (AMD EPYC), summing to 8.4 min.", "BoltzTraP2, band interpolation and Boltzmann transport (10 atoms, 20 bands, 46 irreducible k-points): 12 s on 4 vCPUs (AMD EPYC).", "BoltzTraP2, band interpolation and search for valleys (10 atoms, 20 bands, 46 irreducible k-points): 7 s on 4 vCPUs (AMD EPYC).", "Together these used 5.1 vCPU-hours."]}}